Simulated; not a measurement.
{"formula": "Cu2CdSiTe2Se2", "space_group": "Fmm2", "property": "effective masses", "method": {"name": "r²SCAN+rVV10 without spin–orbit coupling or phonons, as the bare bands' conductivity masses, averaged over each edge's carriers at 300 K", "program": "The DFT code and BoltzTraP2 26.3.1"}, "notes": ["A carrier's mass is the harmonic mean over directions.", "The distance to the next band is the least at one k-point, among the states within 0.1 eV of the edge.", "Spin–orbit coupling on its heavy atoms can change the masses markedly.", "The remaining notes are on the crystal's structure and ground state.", "r²SCAN+rVV10 puts Cu's and Ag's filled d levels too high, so such a compound's gap is typically 0.6 to 1.1 eV too narrow, and can close."], "caution": "Some of these results are doubtful; see the notes after them.", "values": {"electron_mass_mₑ": 0.15, "electron_masses_by_direction_mₑ": {"along a": 0.14, "along c": 0.16, "along b": 0.16}, "electron_density_of_states_mass_mₑ": 0.15, "effective_density_of_conduction_states_at_300_K_per_cm3": 1.5e+18, "conduction_bottom_at": "Γ", "distance_to_the_next_conduction_band_eV": 1.09, "hole_mass_mₑ": 0.55, "hole_masses_by_direction_mₑ": {"along a": 0.26, "along c": 0.77, "along b": 3.7}, "hole_density_of_states_mass_mₑ": 0.93, "effective_density_of_valence_states_at_300_K_per_cm3": 2.3e+19, "valence_top_at": "Γ", "distance_to_the_next_valence_band_eV": 0.05}, "structure": {"cell": {"a": 8.345, "b": 8.417, "c": 11.274}, "sites": [["Cu", "8b", 0.25, 0.25, 0], ["Cd", "4a", 0, 0, 0.227], ["Si", "4a", 0, 0, 0.7295], ["Te", "8c", 0, 0.2309, 0.8714], ["Se", "8d", 0.2215, 0, 0.6046]], "relaxed_in": "r²SCAN+rVV10", "starting_structure": "a calculated one from the Open Quantum Materials Database"}, "ground_state": {"method": "r²SCAN+rVV10", "program": "dft", "energy_above_hull_meV_per_atom": 32, "magnetic_order": "none"}, "notes_on_the_results": {"notes": ["The gap of these bands, 0.58 eV, is well under HSE06's with spin–orbit coupling, 1.06, so a light band's mass is probably too light."], "on_the_method": {"known_error": "These bands' gap is far from HSE06's, which our tests don't cover, and a light band's mass can then be off by a factor of two or more."}}, "run_times": {"this_property": ["r²SCAN+rVV10 single point with band energies (8 atoms, 128 k-points, bands at 48 k-points): 33 s on 4 vCPUs (AMD EPYC).", "r²SCAN+rVV10 single point with band energies, 5 runs (8 atoms, 128 k-points): from 18 s (bands at 254 k-points) to 35 s (bands at 206 k-points) on 16 vCPUs, summing to 2.0 min.", "BoltzTraP2, band interpolation and Boltzmann transport (8 atoms, 4 bands, 747 irreducible k-points): 26 s on 4 vCPUs (AMD EPYC).", "Together these used 36 vCPU-minutes."]}}